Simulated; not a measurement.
{"formula": "NbO", "space_group": "Pm-3m", "property": "thermal expansion", "method": {"name": "the quasi-harmonic approximation to first order (Grüneisen's relation), by finite displacements in r²SCAN", "program": "The DFT code for the forces and stresses, with our own scripts for the phonons and their sums", "known_error": "In our test of r²SCAN on 24 metals, mostly elements, the mean coefficient near 300 K was typically 10% from the measured one, and nine in ten were within 27%."}, "notes": ["The phonons are frozen waves at 5 special wavevectors, in supercells of up to 24 atoms, with the crystal pulled and pushed by up to 0.8%.", "The modes and the stiffness are kept as at 0 K, so above 300 K a real crystal's coefficient usually rises further than these do.", "The full quasi-harmonic approximation, which lets the crystal soften as it swells and here, as a simplification, takes each frequency as a straight line in the strain, is no surer than the first order.", "The listed modes are at the volume of 0 K, and their Grüneisen parameters are for pressure from all sides. A single mode's is less sure than a group's, above all at a low frequency.", "Left out are defects, melting and other changes of phase, and any anharmonicity beyond the modes' shift with strain.", "A mean coefficient is over the directions, and at one temperature unless a range is named. The bulk moduli are Reuss's bound. Those at 0 and 300 K are the static lattice's at those temperatures' volumes, so they have only the softening that comes from swelling. The modes are grouped by frequency, and their Grüneisen parameters are weighted by heat capacity. Those, the thermal pressures and any compliances are at the volume of 0 K with zero-point motion, and the mean coefficient is the thermal pressure over three times the modulus there.", "Wavevectors q are in the reciprocal axes of the conventional cell."], "structure": {"cell": {"a": 4.217}, "sites": [["Nb", "3c", 0, 0.5, 0.5], ["O", "3d", 0.5, 0, 0]], "relaxed_in": "r²SCAN", "starting_structure": "a measured one from the Crystallography Open Database"}, "values": {"mean_linear_expansion_at_300_K_1e-6_per_K": 5.4, "mean_linear_expansion_by_temperature_1e-6_per_K": {"100 K": 2.2, "200 K": 4.3, "300 K": 5.4, "400 K": 6.1, "500 K": 6.4, "700 K": 6.8, "1000 K": 7.0, "1300 K": 7.1}, "mean_linear_expansion_from_300_to_1000_K_1e-6_per_K": 6.6, "fully_quasi_harmonic_expansion_at_300_K_1e-6_per_K": 5.6, "mean_gruneisen_parameter_at_300_K": 1.54, "mean_frequency_by_half_of_the_modes_cm-1": {"lower": 180, "upper": 461}, "gruneisen_parameter_by_half_of_the_modes": {"lower": 1.7, "upper": 1.4}, "part_of_mean_expansion_by_half_of_the_modes_1e-6_per_K": {"lower": 3.4, "upper": 2.0}, "thermal_pressure_at_300_K_MPa_per_K": 4.1, "zero_point_swelling_percent_of_volume": 0.54, "volume_at_300_K_Å3_per_atom": 12.6, "density_at_300_K_g_per_cm3": 7.17, "static_bulk_modulus_GPa": 258, "bulk_modulus_at_0_K_GPa": 253, "bulk_modulus_at_300_K_GPa": 251, "heat_capacity_at_constant_pressure_at_300_K_J_per_K_mol_atoms": 20.5, "specific_heat_at_300_K_J_per_g_K": 0.376, "electrons_part_of_heat_capacity_J_per_K_mol_atoms": 0.2, "calculated_wavevectors": [{"at": "q = (1/4, 0, 0)", "percent_of_zone": 12.5, "modes_as_cm-1_and_gruneisen_parameter": [[76, 0.4], [76, 0.4], [137, 2.4], [137, 2.4], [137, 1.7], [171, 1.14], [171, 1.14], [199, 2.26], [211, 1.78], [305, -0.57], [312, -0.39], [312, -0.39], [482, 2.9], [482, 2.9], [490, 2.83], [490, 2.83], [525, 2.48], [528, 2.46]]}, {"at": "q = (1/4, 1/4, 0)", "percent_of_zone": 25.0, "modes_as_cm-1_and_gruneisen_parameter": [[104, 0.5], [118, 1.8], [161, 0.8], [166, 1.9], [173, 1.92], [174, 2.02], [194, 2.11], [212, 1.84], [223, 1.75], [288, -0.75], [312, -0.39], [337, -0.26], [486, 2.87], [491, 2.83], [525, 2.45], [526, 2.48], [527, 2.51], [549, 2.34]]}, {"at": "q = (1/2, 1/4, 0)", "percent_of_zone": 25.0, "modes_as_cm-1_and_gruneisen_parameter": [[136, 0.6], [149, 1.0], [152, 0.8], [156, 2.7], [179, 1.68], [192, 2.07], [203, 1.78], [242, 2.02], [260, 1.66], [287, -0.52], [314, -0.39], [351, -0.11], [490, 2.85], [491, 2.84], [529, 2.47], [540, 2.43], [568, 2.19], [591, 2.1]]}, {"at": "q = (1/2, 1/4, 1/4)", "percent_of_zone": 25.0, "modes_as_cm-1_and_gruneisen_parameter": [[153, 1.8], [158, 2.7], [158, 1.3], [159, 2.6], [177, 2.35], [189, 1.39], [225, 1.58], [259, 1.78], [262, 1.53], [284, -0.45], [293, -0.58], [369, -0.03], [525, 2.54], [534, 2.47], [538, 2.46], [548, 2.35], [583, 2.13], [588, 2.1]]}, {"at": "q = (1/2, 1/2, 1/4)", "percent_of_zone": 12.5, "modes_as_cm-1_and_gruneisen_parameter": [[152, 3.5], [162, 2.5], [162, 2.5], [166, 0.6], [172, 3.2], [187, 0.94], [260, 1.82], [260, 1.82], [273, -0.86], [275, 1.21], [290, 0.05], [378, 0.01], [532, 2.5], [532, 2.5], [562, 2.29], [582, 2.14], [582, 2.14], [611, 2.02]]}]}, "measured": ["The measured heat capacity is 20.65 J/(K·mol of atoms), at 298 K, from a thermochemical table (quoted by the CRC Handbook of Chemistry and Physics, 2000).", "Measured: density 7.3 g/cm³ (cubic, theoretical density).", "Measured: density 7.3 g/cm³ (X-ray).", "Measured: heat capacity 9.86 cal/(mol K) (298 K).", "Measured: heat capacity 9.86 cal/(mol K), or 20.6 J/(K·mol of atoms) (298 K).", "Measured: heat capacity 20.6 J/(K·mol of atoms) (298 K).", "Measured: linear thermal expansion coefficient 4.8 10⁻⁶/K (295 to 1123 K, quoted in a table).", "Measured: volume 12.44 Å³/atom (diffraction)."], "ground_state": {"method": "r²SCAN", "program": "dft", "energy_above_hull_meV_per_atom": 0, "magnetic_order": "none"}, "notes_on_the_results": {"notes": ["As a check, a set that samples the zone more coarsely (2 special wavevectors, in supercells of up to 24 atoms) gives a mean coefficient of 5.5 × 10⁻⁶/K and a mean Grüneisen parameter of 1.55, both at 300 K. Both sets were chosen by the learned potentials PET-OMAD and PET-OMat, which give 5.6 and 6.3 × 10⁻⁶/K for the mean coefficient at 300 K, on structures that the potentials relaxed and DFT didn't.", "In the coarser set of wavevectors, the Grüneisen parameters of the groups of modes differ by up to 0.07, and their mean frequencies by up to 1%.", "Modes with a negative Grüneisen parameter cancel 4% of what the rest adds to the mean coefficient. In the coarser set that share is 4%.", "In DFT the crystal has no imaginary mode at the wavevectors that were calculated for these numbers, near the volume that zero-point motion gives it. The electrons are smeared by 0.25 eV, which can hide an instability that comes from states near the Fermi level. The crystal is stable throughout the zone in the learned potentials PET-OMAD and PET-OMat, on structures that the potentials relaxed and DFT didn't. But in the learned potential PET-MAD, which relaxes the structure in place of DFT, the crystal has an imaginary mode of 242i cm⁻¹ at rest or under a slight strain. None of the distortions that DFT tried, which a separate search in learned potentials chose and which were frozen in with nothing relaxed, lowers its energy by as much as 0.3 meV per atom. If it has a very soft mode after all, so few wavevectors miss what that adds.", "A separate calculation of its harmonic spectrum, by frozen waves, found no imaginary mode at its own wavevectors."]}, "run_times": {"this_property": ["The learned potential PET-OMAD, relaxation, and quasi-harmonic phonons in supercells (6-atom unit cell): 31 s on 4 vCPUs (Intel Xeon).", "The learned potential PET-MAD, relaxation, and quasi-harmonic phonons in supercells (6-atom unit cell): 42 s on 4 vCPUs (Intel Xeon).", "The learned potential PET-OMat, relaxation, and quasi-harmonic phonons in supercells (6-atom unit cell): 34 s on 4 vCPUs (Intel Xeon).", "The learned potential PET-MAD, search for soft phonons and shears in small supercells, with nothing relaxed (6-atom unit cell, 13 irreducible q-points): 36 s on 4 vCPUs (Intel Xeon).", "The learned potential PET-OMat, search for soft phonons and shears in small supercells, with nothing relaxed (6-atom unit cell, 13 irreducible q-points): 28 s on 4 vCPUs (Intel Xeon).", "r²SCAN single point, 4 runs: from 5 s (6 atoms, 1,372 k-points) to 13 s (12 atoms, 9×9×9 k-mesh) on 4 vCPUs (Intel Xeon), summing to 42 s.", "r²SCAN single point, 3 runs: from 8 s to 9 s (both of those: 18 atoms, 525 k-points) on 16 vCPUs (AMD EPYC), summing to 25 s.", "r²SCAN single point, 29 runs (24 atoms): from 10 s (288 k-points) to 52 s (120 k-points) on 16 vCPUs, summing to 8.5 min.", "r²SCAN single point, 6 runs (6 atoms, 1,372 k-points): 5 to 7 s each on 4 vCPUs, summing to 34 s.", "Together these used 2.7 vCPU-hours."]}}